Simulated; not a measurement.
{"formula": "Sr2CaO3", "space_group": "P-3m1", "property": "point defect", "of": {"defect": "La on Sr's site"}, "method": {"name": "HSE06 supercell at one k-point, with the atoms held where r²SCAN left them after a search in PBEsol, and corrected for its size", "program": "VASP 6.6.1, with our DFT code for the band gap and the permittivities, and pydefect 0.10.1 for the correction"}, "notes": ["Charges from +1 to −1 were calculated, in a supercell of 54 atoms whose images lie 10.7 Å apart. There, at one mean-value k-point, away from Γ, VASP relaxed nine defect structures with PBEsol, and then, with r²SCAN, the best at each charge that the defect held. A relaxation stops, often at its first step in the second functional, once it is predicted to gain under 4 meV more in the first or 8 meV in the second, and that gain is counted. One that runs out of steps may have up to 50 meV left. The size correction (after Kumagai and Oba) uses a static permittivity of 16.2 to 16.4 by axis.", "Only the nearest neighbours are listed, so longer bonds may be left out.", "The remaining notes are on the crystal's structure and ground state.", "The gap in r²SCAN is typically 20 to 30% too narrow, by our tests."], "caution": "Some of these results are doubtful; see the notes after them.", "structure": {"cell": {"a": 3.561, "c": 8.746}, "sites": [["Sr", "2d", "1/3", "2/3", 0.327], ["Ca", "1a", 0, 0, 0], ["O", "1b", 0, 0, 0.5], ["O", "2d", "1/3", "2/3", 0.8459]], "relaxed_in": "r²SCAN", "starting_structure": "a calculated one from the Open Quantum Materials Database"}, "values": {"host_band_gap_eV": 4.87, "stable_charges": [1, 0], "transition_levels": [{"charges": "+1/0", "above_valence_band_eV": 4.84, "below_conduction_band_eV": 0.03, "kind": "shallow donor"}]}, "ground_state": {"method": "r²SCAN", "program": "our DFT code", "energy_above_hull_meV_per_atom": 25, "magnetic_order": "none"}, "notes_on_the_results": {"notes": ["VASP then ran HSE06 on two of the defect's structures and on the perfect cell, with the atoms held. Those are the states that were stable in r²SCAN or might become so, with any other spin that lay lowest in PBEsol but that neither of the two could hold, and the hybrid hasn't tested any other charge. The valence-band top is the perfect cell's highest level, moved by r²SCAN's step from its k-point to the true top, and the gap of 4.9 eV is HSE06's by our DFT code.", "As the Fermi level rises through the gap, the defect's charge goes from +1 to 0. (+1/0) is shallow: no deeper state of its electron was found, and a hydrogen-like model with a calculated band mass of 0.53 free-electron masses binds it by roughly 0.027 eV. No negative state was found to be stable in the gap.", "Counting from the valence-band top, the study from r²SCAN's energies, in the same gap, has (+1/0) shallow, about 0.027 eV from the conduction-band bottom by a hydrogen-like model.", "At a charge of +1, it has 6 O at 2.47 Å, where Sr had 6 O at 2.55 Å.", "In HSE06 some of the charge is in a band at a charge of 0, so that state is left out.", "Where La has a partly filled d or f shell, its levels are less sure, since its structures and spins come from semilocal functionals, and a hybrid too can misplace such a shell. At a charge of −1 the extra electrons spread widely from each of the search's usual starting structures that settled in PBEsol, whose conduction band lies too low. So three distorted starting structures were relaxed again at a k-point where that band lies 0.39 eV higher. None gave a settled structure with those electrons localised in the gap. A DX centre isn't ruled out.", "These further numbers aren't settled. A state at a charge of 0 isn't counted, since some of the charge is in a band. If it is counted, then by HSE06's own states, at +1 and 0, (+1/0) lies 0.10 eV below the conduction-band bottom. The energy of so spread an electron depends on the cell. At its one k-point, the perfect crystal's lowest empty level lies 0.35 eV above the conduction-band bottom, and the electron gains up to 0.15 eV by exchange with itself.", "A shallow level's depth isn't the hybrid's own, since the model takes its mass and permittivity from the study in r²SCAN. HSE06 often makes so wide a gap too narrow, by a few tenths of an eV or, in the widest, by over 2 eV, so levels may lie further from one edge or both than is given, and one just inside the true gap may be missed."], "on_the_method": {"known_error": "Twenty donors' levels were 0.13 eV from measured ones on average, but the eight deeper than 0.1 eV were 0.3 off and the worst 1.2."}}, "run_times": {"this_property": ["Our DFT code, r²SCAN single point (6 atoms, 144 k-points): 5 s on 4 vCPUs (AMD EPYC).", "Our DFT code, HSE06 single point with band energies (6 atoms, 81 k-points, bands at 1 k-point): 13 s on 16 vCPUs (AMD EPYC).", "Our DFT code, r²SCAN single point with band energies (6 atoms, 243 k-points, bands at 4 k-points): 5 s on 4 vCPUs (AMD EPYC).", "Our DFT code, r²SCAN DFPT Γ-point phonons, permittivity and Born charges with their ground state (6 atoms, 144 k-points, further k-points of its own for the field's response): 26 s on 4 vCPUs (AMD EPYC).", "pydefect, finite-size charge corrections, 10 runs: 1 to 3 s each on 4 vCPUs, summing to 20 s.", "Its runs, timed or not, include those on the perfect crystal, and the semilocal search for the defect's structures."]}}